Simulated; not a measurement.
{"formula": "Hg5Se4S", "space_group": "R3m", "property": "vacancy", "of": {"defect": "Hg vacancy", "charge": 0}, "method": {"name": "r²SCAN+rVV10 supercell, relaxed in a fixed cell", "program": "dft", "known_error": "In 25 pure metals the vacancy's energy was 0.3 eV from the measured one on average and up to 1.1 eV off; no alloy or metallic compound was checked, and of magnetic compounds only two oxides, whose O vacancies were 0.3 and 0.9 eV too high."}, "notes": ["An element's sites are numbered in the order in which the structure lists them.", "The values leave out spin–orbit coupling."], "caution": "The crystal's structure or ground state is in some doubt; see the notes after the results.", "structure": {"cell": {"a": 4.307, "c": 52.844}, "sites": [["Hg", "3a", 0, 0, 0], ["Hg", "3a", 0, 0, 0.1977], ["Hg", "3a", 0, 0, 0.3956], ["Hg", "3a", 0, 0, 0.5987], ["Hg", "3a", 0, 0, 0.7966], ["Se", "3a", 0, 0, 0.1475], ["Se", "3a", 0, 0, 0.5485], ["Se", "3a", 0, 0, 0.7464], ["Se", "3a", 0, 0, 0.9495], ["S", "3a", 0, 0, 0.3473]], "relaxed_in": "r²SCAN+rVV10", "starting_structure": "a calculated one from the Alexandria database"}, "values": {"formation_energy_with_its_atom_put_in_its_element_eV": null, "element_as": null, "change_of_net_moment_muB": null}, "ground_state": {"method": "r²SCAN+rVV10", "program": "dft", "energy_above_hull_meV_per_atom": 32, "magnetic_order": "none"}, "notes_on_the_results": {"notes": ["Its energy isn't settled. Of the 53 atoms over 5.0 Å away, it moves 1 by more than the 0.5 Å that is allowed. The largest such move is Hg's 0.70 Å, so the supercell may be too small for it, or the crystal unstable. In a supercell of 70 atoms that repeats every 11.4 Å, the calculation gave 1.58 eV for the vacancy on Hg3, against solid Hg (space group R-3m). A lone vacancy's energy in this crystal may be very different, so nothing here counts as a value. A learned potential (PET-OMat) gave DFT its first guess.", "The remaining notes are on the crystal's structure and ground state.", "The ground state's bands, in r²SCAN+rVV10, touch or overlap only slightly, and that functional can close a real gap."]}, "run_times": {"this_property": ["The learned potential PET-OMat, relaxations of a supercell with a vacancy (69 atoms, 5 defect positions): 82 s on 16 vCPUs (AMD EPYC).", "r²SCAN+rVV10 relaxation in a fixed cell, 14 runs (12 k-points): from 1.9 min (69 atoms, 6 steps) to 8.8 min (69 atoms, 12 steps) on 16 vCPUs, summing to 61 min.", "r²SCAN+rVV10 relaxation in a fixed cell, 2 runs (69 atoms, 12 k-points, 6 steps): 9 s each on one H100 GPU.", "r²SCAN+rVV10 single point, 7 runs: from 36 s (10 atoms, 84 k-points) to 17 min (69 atoms, 12 k-points) on 4 vCPUs, summing to 48 min.", "r²SCAN+rVV10 single point, 6 runs (69 atoms, 75 k-points): 3.0 to 9.9 min each on 16 vCPUs, summing to 41 min.", "Together these used 31 vCPU-hours and 17 s of an H100.", "Its runs, timed or not, include those on the perfect crystal, but not any shared ones behind its element's energy."]}}